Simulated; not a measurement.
{"formula": "Bi2ZnPdO6", "space_group": "R3", "property": "piezoelectric response", "method": {"name": "r²SCAN, from the Berry phases and stresses of strained cells, the Born charges and the vibrations at Γ, at 0 K", "program": "dft", "known_error": "In our tests of r²SCAN on three crystals like wurtzite, d₃₃ was 2 to 20% from the measured one, and a soft crystal's coefficients, or those whose electrons' and atoms' parts largely cancel, can be much further off."}, "notes": ["The coefficients are the independent ones of one domain, in Voigt's notation, with x along a and y in the plane of a and b. e is for a held strain, and d for a free crystal. Both change sign in the inverted crystal.", "The values leave out spin–orbit coupling.", "The remaining notes are on the crystal's structure and ground state.", "The gap of an oxide of Zn, Cd, In or tetravalent Sn in r²SCAN is often half the real one."], "values": {"largest_longitudinal_e_C_per_m2": 3.57, "largest_longitudinal_d_pC_per_N": 61.0, "largest_shear_d_pC_per_N": 116, "size_of_hydrostatic_d_pC_per_N": 20.7, "largest_longitudinal_g_mV_m_per_N": 110, "largest_thickness_coupling_k2_percent": 22.5, "largest_shear_thickness_coupling_k2_percent": 38.9, "largest_clamped_film_e31f_C_per_m2": 3.95, "largest_harvesting_figure_GPa": 31.4, "e_C_per_m2": {"e11": -0.42, "e14": -0.06, "e15": 2.01, "e22": 1.44, "e31": 1.82, "e33": 2.59}, "d_pC_per_N": {"d11": -13.8, "d14": -6.6, "d15": 83.5, "d22": 37.9, "d31": 1.9, "d33": 16.9}, "elastic_constants_GPa": {"C11": 206, "C12": 135, "C13": 69.3, "C33": 137, "C44": 39.5, "C14": 14.2, "C15": 7.8}}, "structure": {"cell": {"a": 5.636, "c": 13.799}, "sites": [["Bi", "3a", 0, 0, 0], ["Bi", "3a", 0, 0, 0.4944], ["Zn", "3a", 0, 0, 0.226], ["Pd", "3a", 0, 0, 0.7133], ["O", "9b", 0.0989, 0.3493, 0.7865], ["O", "9b", 0.103, 0.7406, 0.2877]], "relaxed_in": "r²SCAN", "starting_structure": "a calculated one from the Alexandria database"}, "ground_state": {"method": "r²SCAN", "program": "dft", "energy_above_hull_meV_per_atom": 40, "magnetic_order": "none"}, "notes_on_the_results": {"notes": ["The longitudinal e is largest in size along (x, y, z) = (0.07, 0.79, 0.61), at +3.57 C/m². Of that, 0.00 comes from the electrons with the atoms held, and +3.57 from the atoms' shifts.", "A plate's most nearly longitudinal thickness vibration has a coupling k² of up to 22.5%, with the plate's normal along (x, y, z) = (0.08, 0.64, 0.76). Along it, the static permittivity with the cell held is 32.2, and the stiffness against stretching is 141 GPa. A shear thickness vibration's k² is up to 38.9%, with the normal along (x, y, z) = (0.61, 0.80, 0.00). Its motion is along (x, y, z) = (0.68, −0.53, −0.50), with an e of 2.30 C/m² in size and a stiffness at zero field of 22.4 GPa. The static permittivity along that normal is 41.8.", "In a film that its substrate holds in the plane, the transverse coefficient e₃₁,f, which is the charge on its faces for a stretch in the plane, is up to 3.95 C/m² in size, with the film's normal along (x, y, z) = (0.12, 0.99, 0.00). With that normal, e₃₁,f is −3.95 C/m² for a stretch along (x, y, z) = (0.99, −0.12, −0.02), against −0.80 for one across that. Of the −3.95, −0.31 comes from the electrons with the atoms held, and −3.64 from the atoms' shifts. The harvesting figure e₃₁,f²/ε is up to 31.4 GPa, with the normal along (x, y, z) = (0.12, 0.99, 0.00), where the film's relative permittivity is 56.4.", "In size, the largest longitudinal d is 61.0 pC/N, along (x, y, z) = (0.11, 0.90, 0.43). The largest voltage coefficient g of a plate with electrodes on its faces, which is d over the free crystal's permittivity, both along its normal, is 110 mV m/N, along (x, y, z) = (0.09, 0.78, 0.62). The largest shear coefficient of any cut is 116 pC/N in size, with the field along (x, y, z) = (0.60, 0.80, 0.00), and the shear in a plane that contains the field. The hydrostatic coefficient, which is the polarisation that an equal pressure on all sides gives, is 20.7 pC/N in size. For a field along the polar axis, in whichever sense gives the larger result, the least of the three principal strain coefficients is 1.9 pC/N, so the crystal swells in every direction."]}, "run_times": {"this_property": ["r²SCAN DFPT Γ-point phonons, permittivity and Born charges with their ground state (10 atoms, 6×6×6 k-mesh, further k-points of its own for the field's response): 62 s on 16 vCPUs (Intel Xeon).", "r²SCAN single point with Berry-phase polarisation (10 atoms, 8×8×8 k-mesh): 15 s on 4 vCPUs (AMD EPYC).", "r²SCAN single point with Berry-phase polarisation, 4 runs (10 atoms, 8×8×8 k-mesh): 29 to 50 s each on 16 vCPUs (Intel Xeon), summing to 2.5 min.", "Together these used 58 vCPU-minutes."]}}